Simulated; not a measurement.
{"formula": "SrMg4Ge2", "space_group": "P4_2/mnm", "property": "surface energy and work function", "of": {"face": "(1 0 0)", "terminations": ["Mg, with Mg at 0.65 Å and Ge at 1.08 Å beneath it as cut", "Sr, with Mg at 0.76 Å beneath it as cut"]}, "method": {"name": "r²SCAN on a slab", "program": "dft", "known_error": "In our r²SCAN tests, work functions were 0.2 eV too low on average and up to 0.7 (37 faces of 16 crystals), and five elements' mean surface energies within 21% of measurement; compounds' are untested."}, "notes": ["The surface stress is rough: in our test on one face of a metal, it went from 0.8 to 1.9 N/m with the mesh and the thickness.", "The cut breaks 16.0 Mg–Mg (3.13 to 3.19 Å), 16.0 Sr–Mg (3.70 to 3.81 Å), 8.0 Sr–Ge (3.39 to 3.48 Å) and 5.3 Mg–Ge (2.80 Å) bonds per nm², for the two new faces together.", "The slab's two sides differ, so its energy and stress are their means, and any pair of numbers is in the order of the terminations.", "The slab is bare and stoichiometric. A learned potential (PET-OMat) chose its cut and starting positions, from which r²SCAN relaxed it, with its middle held. A reconstruction may have been missed, and no other thickness was tried."], "structure": {"cell": {"a": 8.601, "c": 4.348}, "sites": [["Sr", "2a", 0, 0, 0], ["Mg", "8i", 0.1635, 0.588, 0], ["Ge", "4f", 0.2862, 0.2862, 0]], "relaxed_in": "r²SCAN", "starting_structure": "a calculated one from the Alexandria database", "slab": {"atoms": 28, "thickness_A": 17.2, "surface_cell": {"a": 4.35, "b": 8.6, "gamma": 90.0}}}, "values": {"mean_surface_energy_J_per_m2": 0.92, "work_function_eV": [3.47, 2.98], "mean_tensile_surface_stress_averaged_over_directions_N_per_m": 0.4, "outer_atoms_move_out_from_slab_middle_A": [{"Mg": -0.31}, {"Sr": -0.19}]}, "ground_state": {"method": "r²SCAN", "program": "dft", "energy_above_hull_meV_per_atom": 34, "magnetic_order": "none"}, "notes_on_the_results": {"notes": ["Another cut of this face gives 0.92 J/m²."]}, "run_times": {"this_property": ["The learned potential PET-OMat, first guess at the structure, which DFT may not use (14 atoms): 14 s on 4 vCPUs (Intel Xeon).", "The learned potential PET-OMat, screening and relaxations of candidate slabs, 5 runs: from 48 s (at most 112 atoms, 1 face) to 3.7 min (at most 112 atoms, 11 faces) on 16 vCPUs, summing to 8.6 min.", "r²SCAN relaxation in a fixed cell, 5 runs (cell with vacuum): from 43 s (28 atoms, 27 k-points, 4 steps) to 2.9 min (56 atoms, 27 k-points, 6 steps) on 16 vCPUs, summing to 7.3 min.", "r²SCAN single point, 10 runs: from 33 s (14 atoms, 728 k-points) to 3.9 min (56 atoms, 30 k-points, cell with vacuum) on 16 vCPUs, summing to 14 min.", "Together these used 8.1 vCPU-hours.", "These runs were for 5 cuts of its faces together."]}}